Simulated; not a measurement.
{"formula": "K6Yb3P5S20", "space_group": "C2/c", "property": "a calculation that gave no result", "of": "the gap and the moments in a hybrid functional", "method": {"name": "a hybrid functional, starting from the crystal as relaxed in r²SCAN+rVV10", "program": "dft", "settings": {"hybrid": "PBE0"}, "in_general": "Bands and any moments are made self-consistent in the hybrid from the ground state's magnetic order, with atoms held and without spin–orbit coupling. The less a crystal screens, the more exact exchange it needs. In our tests against 125 nonmagnetic solids' measured gaps, HSE06 was mostly nearer where PBE0 gave under 5 eV, which averaged 0.5 too wide. PBE0 was nearer above. Beyond 6.5 eV both fell short. The DFT code gives the levels and the moments, and our own scripts find the band edges among them."}, "notes": ["Its times may leave out other runs that it had begun."], "structure": {"cell": {"a": 26.977, "b": 12.537, "c": 25.183, "beta": 118.15}, "sites": [["K", "8f", 0.03, 0.1791, 0.0207], ["K", "8f", 0.0701, 0.2126, 0.2276], ["K", "8f", 0.0722, 0.1989, 0.7312], ["K", "8f", 0.1665, 0.3268, 0.5779], ["K", "8f", 0.1778, 0.4066, 0.3623], ["K", "8f", 0.2152, 0.2949, 0.0743], ["Yb", "8f", 0.0138, 0.486, 0.877], ["Yb", "8f", 0.1286, 0.0084, 0.442], ["Yb", "8f", 0.2334, 0.0387, 0.2454], ["P", "8f", 0.0692, 0.2647, 0.4103], ["P", "8f", 0.0856, 0.2607, 0.9074], ["P", "8f", 0.1263, 0.4505, 0.6915], ["P", "8f", 0.169, -0.0039, 0.5977], ["P", "8f", 0.1808, 0.0311, 0.3414], ["S", "8f", 0.0247, 0.1262, 0.3909], ["S", "8f", 0.0364, 0.1318, 0.8993], ["S", "8f", 0.0453, 0.3602, 0.4612], ["S", "8f", 0.0511, 0.3498, 0.3333], ["S", "8f", 0.0541, 0.3441, 0.8277], ["S", "8f", 0.0684, 0.3597, 0.6229], ["S", "8f", 0.0816, 0.4576, 0.2212], ["S", "8f", 0.0866, 0.3658, 0.9709], ["S", "8f", 0.0945, 0.0485, 0.5313], ["S", "8f", 0.0983, 0.0292, 0.3208], ["S", "8f", 0.1524, 0.2294, 0.4531], ["S", "8f", 0.1627, 0.2023, 0.9309], ["S", "8f", 0.1592, 0.1351, 0.1413], ["S", "8f", 0.1719, 0.4591, 0.163], ["S", "8f", 0.1822, 0.3602, 0.7616], ["S", "8f", 0.1937, 0.0968, 0.7986], ["S", "8f", 0.2007, 0.1679, 0.309], ["S", "8f", 0.2099, 0.1115, 0.661], ["S", "8f", 0.2153, 0.0422, 0.0555], ["S", "8f", 0.2303, 0.0258, 0.4321]], "relaxed_in": "r²SCAN+rVV10", "starting_structure": "a measured one from the Crystallography Open Database"}, "notes_on_the_results": {"notes": ["For this cell, the quick way to the hybrid's levels needs more memory than its run had here, and the other way might outlast the hours that it's given."]}, "run_times": {"this_calculation": ["PBE0 single point (136 atoms, 3 k-points, spin-polarised): 14 h on 32 vCPUs (Intel Xeon).", "The DFT code, check of an input that wasn't run, unfinished, 2 runs: 21 to 46 s each on 32 vCPUs (AMD EPYC).", "Together these used 461 vCPU-hours."]}}